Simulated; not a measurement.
{"series": "Crystals in Fd-3m with 4+12 Hf and 8 X in the primitive cell: Hall coefficients", "what_changes": "the element X, and at times its site or the structure's type", "about": "These values are gathered from the members' own records, and the series may have further members that aren't given here. A pair of members is compared in the methods that have both. The methods disagree on it if two put it in opposite orders, each by more than any stated margin, and it's otherwise too close to tell if one is within that margin. Signs are counted likewise. A percentage is null where the mean size is within the margin. Agreement between methods doesn't show that they're right.", "quantities": [{"quantity": "the mean weak-field Hall coefficient at 295 K, for equal mean free paths, in 1e-10 m³/C", "methods_and_checks": ["Plane-wave PAW DFT, on perfect crystals at zero pressure, some of which may really be disordered, or stable only at another pressure or temperature. The main method is r²SCAN. Every method takes the main one's 0 K lattice. The transport is semiclassical, and the scattering isn't calculated: all states are assumed to have equal paths. The mean is a third of the Hall tensor's trace, and is negative for electrons. Our Hall coefficients missed their lab check, which was fixed beforehand for equal paths. In 15 nonmagnetic compounds at room temperature, two of them silicides and none an aluminide, the main method's differed from the measured ones by a median 59%, with one sign wrong, and 5 of 14 elements' signs were wrong too. For equal times the compounds' differed by 57%, with no sign wrong. With the phonons' own scattering they differed by 39%, with no sign wrong, in the 14 that gave a value. Most of the measurements are of films or were read off figures, and three doubtful ones were left out. Other studies of three of our worst misses, which we looked for only afterwards, differ from those used by up to tenfold and lie nearer to ours, so these figures may overstate our errors up to twofold."], "members": [{"member": "Hf2Co (Fd-3m)", "note": "In HSE06 the program warned of a possible lower state, with a gap or unpaired spins, though true metals can get that warning too. None was searched for. In r²SCAN its bands' parts of the mean Hall coefficient for equal paths nearly cancel, so unequal scattering could change even its sign. In LAK the Hall tensor's terms change sharply with energy, which our row of energies may not resolve, so at 295 K it may be 10% off or more.", "r²SCAN": -1.77, "PBEsol": -0.377, "LAK": -1.63, "HSE06": -1.14, "r²SCAN with spin–orbit coupling": 0.374}, {"member": "Hf2Rh (Fd-3m)", "note": "In HSE06 the program warned of a possible lower state, with a gap or unpaired spins, though true metals can get that warning too. None was searched for. The mean Hall coefficient's sign depends on the scattering: r²SCAN's for equal paths is the opposite of that for equal times, and so may be wrong. At 0 K, finer settings move r²SCAN's Hall tensor for equal paths by over 5% of its largest component. In r²SCAN its bands' parts of the mean Hall coefficient for equal paths nearly cancel, so unequal scattering could change even its sign. In r²SCAN the Hall tensor's terms change sharply with energy, which our row of energies may not resolve, so at 295 K it may be 10% off or more.", "r²SCAN": -0.44, "PBEsol": -0.147, "LAK": 0.285, "HSE06": -0.247, "r²SCAN with spin–orbit coupling": 1.3}, {"member": "Hf2Pd (Fd-3m)", "note": "It has a gap, or nearly one, in HSE06, so it may be no metal. A hybrid's coarse mesh can open a false gap. There's no value in HSE06.", "r²SCAN": 5.34, "PBEsol": 5.31, "LAK": 8.98, "r²SCAN with spin–orbit coupling": 5.62}], "agreement": {"margin": 0.05, "all methods": {"on_each_member's_sign": {"agree": 1, "disagree": 2}, "on_each_pair's_order": {"agree": 3, "disagree": 0}}, "PBEsol against r²SCAN": {"on_each_member's_sign": {"agree": 3, "disagree": 0}, "on_each_pair's_order": {"agree": 3, "disagree": 0}, "mean_difference": 0.552, "mean_absolute_difference_as_percent_of_the_mean_size": 22.7, "mean_absolute_difference_in_changes_between_members_as_percent_of_their_mean_size": 20.0}, "LAK against r²SCAN": {"on_each_member's_sign": {"agree": 2, "disagree": 1}, "on_each_pair's_order": {"agree": 3, "disagree": 0}, "mean_difference": 1.5, "mean_absolute_difference_as_percent_of_the_mean_size": 59.7, "mean_absolute_difference_in_changes_between_members_as_percent_of_their_mean_size": 49.2}, "r²SCAN with spin–orbit coupling against r²SCAN": {"on_each_member's_sign": {"agree": 1, "disagree": 2}, "on_each_pair's_order": {"agree": 3, "disagree": 0}, "mean_difference": 1.39, "mean_absolute_difference_as_percent_of_the_mean_size": 55.2, "mean_absolute_difference_in_changes_between_members_as_percent_of_their_mean_size": 26.2}, "HSE06 against r²SCAN": {"on_each_member's_sign": {"agree": 2, "disagree": 0}, "on_each_pair's_order": {"agree": 1, "disagree": 0}, "mean_difference": 0.412, "mean_absolute_difference_as_percent_of_the_mean_size": 37.2, "mean_absolute_difference_in_changes_between_members_as_percent_of_their_mean_size": 32.9}}}, {"quantity": "the mean weak-field Hall coefficient at 295 K, for equal relaxation times, in 1e-10 m³/C", "methods_and_checks": ["Plane-wave PAW DFT, on perfect crystals at zero pressure, some of which may really be disordered, or stable only at another pressure or temperature. The main method is r²SCAN. Every method takes the main one's 0 K lattice. The transport is semiclassical, and the scattering isn't calculated: all states are assumed to have equal times. The mean is a third of the Hall tensor's trace, and is negative for electrons. Our Hall coefficients missed their lab check, which was fixed beforehand for equal paths. In 15 nonmagnetic compounds at room temperature, two of them silicides and none an aluminide, the main method's differed from the measured ones by a median 59%, with one sign wrong, and 5 of 14 elements' signs were wrong too. For equal times the compounds' differed by 57%, with no sign wrong. With the phonons' own scattering they differed by 39%, with no sign wrong, in the 14 that gave a value. Most of the measurements are of films or were read off figures, and three doubtful ones were left out. Other studies of three of our worst misses, which we looked for only afterwards, differ from those used by up to tenfold and lie nearer to ours, so these figures may overstate our errors up to twofold."], "members": [{"member": "Hf2Co (Fd-3m)", "note": "In HSE06 the program warned of a possible lower state, with a gap or unpaired spins, though true metals can get that warning too. None was searched for. In r²SCAN its bands' parts of the mean Hall coefficient for equal paths nearly cancel, so unequal scattering could change even its sign. In LAK the Hall tensor's terms change sharply with energy, which our row of energies may not resolve, so at 295 K it may be 10% off or more.", "r²SCAN": -3.23, "PBEsol": 0.173, "LAK": -3.95, "HSE06": -1.57, "r²SCAN with spin–orbit coupling": 0.925}, {"member": "Hf2Rh (Fd-3m)", "note": "In HSE06 the program warned of a possible lower state, with a gap or unpaired spins, though true metals can get that warning too. None was searched for. The mean Hall coefficient's sign depends on the scattering: r²SCAN's for equal paths is the opposite of that for equal times, and so may be wrong. At 0 K, finer settings move r²SCAN's Hall tensor for equal paths by over 5% of its largest component. In r²SCAN its bands' parts of the mean Hall coefficient for equal paths nearly cancel, so unequal scattering could change even its sign. In r²SCAN the Hall tensor's terms change sharply with energy, which our row of energies may not resolve, so at 295 K it may be 10% off or more.", "r²SCAN": 0.674, "PBEsol": 0.678, "LAK": 1.7, "HSE06": 1.11, "r²SCAN with spin–orbit coupling": 3.6}, {"member": "Hf2Pd (Fd-3m)", "note": "It has a gap, or nearly one, in HSE06, so it may be no metal. A hybrid's coarse mesh can open a false gap. There's no value in HSE06.", "r²SCAN": 7.76, "PBEsol": 5.51, "LAK": 17.3, "r²SCAN with spin–orbit coupling": 8.6}], "agreement": {"margin": 0.05, "all methods": {"on_each_member's_sign": {"agree": 2, "disagree": 1}, "on_each_pair's_order": {"agree": 3, "disagree": 0}}, "PBEsol against r²SCAN": {"on_each_member's_sign": {"agree": 2, "disagree": 1}, "on_each_pair's_order": {"agree": 3, "disagree": 0}, "mean_difference": 0.386, "mean_absolute_difference_as_percent_of_the_mean_size": 48.5, "mean_absolute_difference_in_changes_between_members_as_percent_of_their_mean_size": 51.4}, "LAK against r²SCAN": {"on_each_member's_sign": {"agree": 3, "disagree": 0}, "on_each_pair's_order": {"agree": 3, "disagree": 0}, "mean_difference": 3.28, "mean_absolute_difference_as_percent_of_the_mean_size": 96.8, "mean_absolute_difference_in_changes_between_members_as_percent_of_their_mean_size": 93.4}, "r²SCAN with spin–orbit coupling against r²SCAN": {"on_each_member's_sign": {"agree": 2, "disagree": 1}, "on_each_pair's_order": {"agree": 3, "disagree": 0}, "mean_difference": 2.64, "mean_absolute_difference_as_percent_of_the_mean_size": 67.9, "mean_absolute_difference_in_changes_between_members_as_percent_of_their_mean_size": 30.2}, "HSE06 against r²SCAN": {"on_each_member's_sign": {"agree": 2, "disagree": 0}, "on_each_pair's_order": {"agree": 1, "disagree": 0}, "mean_difference": 1.05, "mean_absolute_difference_as_percent_of_the_mean_size": 53.7, "mean_absolute_difference_in_changes_between_members_as_percent_of_their_mean_size": 31.4}}}, {"quantity": "the transverse magnetoresistance at 295 K, in 10 T and for a path of 10 nm, in %", "methods_and_checks": ["Plane-wave PAW DFT, on perfect crystals at zero pressure, some of which may really be disordered, or stable only at another pressure or temperature. The main method is r²SCAN. Every method takes the main one's 0 K lattice. The transport is semiclassical, and the scattering isn't calculated: all states are assumed to have equal paths. It's a mean over three axes at right angles, and has no lab check."], "members": [{"member": "Hf2Co (Fd-3m)", "note": "In HSE06 the program warned of a possible lower state, with a gap or unpaired spins, though true metals can get that warning too. None was searched for.", "r²SCAN": 2.2, "PBEsol": 2.3, "LAK": 1.9, "HSE06": 2.1, "r²SCAN with spin–orbit coupling": 1.9}, {"member": "Hf2Rh (Fd-3m)", "note": "In HSE06 the program warned of a possible lower state, with a gap or unpaired spins, though true metals can get that warning too. None was searched for.", "r²SCAN": 2.8, "PBEsol": 3.0, "LAK": 2.5, "HSE06": 2.4, "r²SCAN with spin–orbit coupling": 2.2}, {"member": "Hf2Pd (Fd-3m)", "note": "It has a gap, or nearly one, in HSE06, so it may be no metal. A hybrid's coarse mesh can open a false gap. There's no value in HSE06.", "r²SCAN": 2.6, "PBEsol": 2.6, "LAK": 3.5, "r²SCAN with spin–orbit coupling": 1.4}], "agreement": {"margin": 0.01, "all methods": {"on_each_member's_sign": {"agree": 3, "disagree": 0}, "on_each_pair's_order": {"agree": 1, "disagree": 2}}, "PBEsol against r²SCAN": {"on_each_member's_sign": {"agree": 3, "disagree": 0}, "on_each_pair's_order": {"agree": 3, "disagree": 0}, "mean_difference": 0.1, "mean_absolute_difference_as_percent_of_the_mean_size": 3.9, "mean_absolute_difference_in_changes_between_members_as_percent_of_their_mean_size": 33.3}, "LAK against r²SCAN": {"on_each_member's_sign": {"agree": 3, "disagree": 0}, "on_each_pair's_order": {"agree": 2, "disagree": 1}, "mean_difference": 0.1, "mean_absolute_difference_as_percent_of_the_mean_size": 19.7, "mean_absolute_difference_in_changes_between_members_as_percent_of_their_mean_size": 200.0}, "r²SCAN with spin–orbit coupling against r²SCAN": {"on_each_member's_sign": {"agree": 3, "disagree": 0}, "on_each_pair's_order": {"agree": 2, "disagree": 1}, "mean_difference": -0.7, "mean_absolute_difference_as_percent_of_the_mean_size": 27.6, "mean_absolute_difference_in_changes_between_members_as_percent_of_their_mean_size": 150.0}, "HSE06 against r²SCAN": {"on_each_member's_sign": {"agree": 2, "disagree": 0}, "on_each_pair's_order": {"agree": 1, "disagree": 0}, "mean_difference": -0.25, "mean_absolute_difference_as_percent_of_the_mean_size": 10.0, "mean_absolute_difference_in_changes_between_members_as_percent_of_their_mean_size": 50.0}}}]}